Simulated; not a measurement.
{"formula": "CsTmZnTe3", "space_group": "Cmcm", "property": "point defect", "of": {"defect": "Zn on Tm's site"}, "method": {"name": "r²SCAN+rVV10 supercell at one k-point, searched from several starting structures in PBEsol, corrected for its size, and set against HSE06's band edges", "program": "VASP 6.6.1, with our DFT code for the band edges and the permittivity, and pydefect 0.10.1 for the correction", "known_error": "This sort of defect wasn't checked systematically, but donors' levels deeper than 0.1 eV were 0.4 eV from measured ones on average, and anion vacancies' 0.6 eV, and localised holes were up to 0.8 eV too deep; formation energies were 0.5 eV off for Schottky and Frenkel pairs, nearly all in halides, and a like calculation of neutral oxygen vacancies was 0.8 eV off."}, "notes": ["Charges from +1 to −1 were calculated, in a supercell of 48 atoms whose images lie 10.6 Å apart. There, at one mean-value k-point, away from Γ, VASP relaxed ten defect structures with PBEsol, and then, with r²SCAN+rVV10, the best at each charge that the defect held. A relaxation stops, often at its first step in the second functional, once it is predicted to gain under 4 meV more in the first or 8 meV in the second, and that gain is counted. One that runs out of steps may have up to 50 meV left. The size correction (after Kumagai and Oba) uses a static permittivity of 7.1 to 13.5 by axis.", "The competing phases have Tm only as trivalent, so a real phase with another valence could raise the defect's least cost.", "Only the nearest neighbours are listed, so longer bonds may be left out.", "The remaining notes are on the crystal's structure and ground state.", "Tm is calculated as trivalent, with its 4f electrons held in the core, so their moment and levels are left out. Its PAW file is pslibrary's, regenerated with an added f projector that was set by agreement with VASP.", "Tm's empty 4f level may really lie below the conduction band, and narrow the gap.", "The gap in r²SCAN+rVV10 is typically 20 to 30% too narrow, by our tests.", "With spin–orbit coupling a gap in r²SCAN+rVV10 is usually too narrow, so it needn't be nearer the real one than the gap without.", "The ground state's values with spin–orbit coupling are our DFT code's without it, plus the changes that VASP finds in r²SCAN, since our DFT code can't add it with our PAW files that hold 4f electrons in the core."], "caution": "Some of these results are doubtful; see the notes after them.", "structure": {"cell": {"a": 4.346, "b": 16.742, "c": 11.509}, "sites": [["Cs", "4c", 0, 0.2549, 0.25], ["Tm", "4a", 0, 0, 0], ["Zn", "4c", 0, 0.5401, 0.25], ["Te", "4c", 0, 0.9419, 0.25], ["Te", "8f", 0, 0.3784, 0.5547]], "relaxed_in": "r²SCAN+rVV10", "starting_structure": "a measured one from the Crystallography Open Database"}, "values": {"host_band_gap_eV": 2.09, "stable_charges": [0, -1], "further_charges_may_be_stable": true, "transition_levels": [{"charges": "0/-1", "above_valence_band_eV": 0.46, "below_conduction_band_eV": 1.63, "kind": "hole localised at the defect"}], "formation_energy_with_fermi_level_at_valence_band_top_eV": {"+1": 1.32, "0": 1.07, "-1": 1.53}, "formation_energy_with_fermi_level_in_mid_gap_eV": 0.49, "growth_for_these_energies": {"favours_the_defect": "most", "chemical_potentials_from_elements_at_0_K_eV": {"Zn": -1.0, "Tm": -4.32}, "in_equilibrium_with": ["solid ZnTe from the Materials Project", "solid Cs₂Te₅ from the Materials Project", "solid Cs₂Zn₃Te₄ (structure by analogy)"]}, "opposite_growth": {"chemical_potentials_from_elements_at_0_K_eV": {"Zn": -0.02, "Tm": -2.37}, "in_equilibrium_with": ["solid CsTmTe₂ (structure by analogy)", "solid TmZn₁₂ from the Materials Project", "solid CsTm₃Te₅ (structure by analogy)"], "adds_to_formation_energy_eV": 0.97}, "unpaired_electrons_outside_4f_shells": {"0": 1, "-1": 0}, "capture_of_a_carrier": {"charge_before": 0, "captures": "electron", "zero_phonon_line_eV": 1.63, "relaxation_energy_eV": 0.32, "mean_phonon_energy_meV": 14, "huang_rhys_factor": 22.3, "classical_barrier_to_nonradiative_capture_eV": 1.36, "emission_peak_if_radiative_eV": 1.31, "emission_width_at_300_K_eV": 0.3}}, "ground_state": {"method": "r²SCAN+rVV10", "program": "our DFT code", "energy_above_hull_meV_per_atom": 0, "magnetic_order_without_4f_moments": "none"}, "notes_on_the_results": {"notes": ["Aligned by the mean electrostatic potential, HSE06's valence-band top lies 0.22 eV below r²SCAN+rVV10's, and its conduction-band bottom 0.16 eV above r²SCAN+rVV10's, whose gap is 1.71 eV with the supercell's settings. These values leave out spin–orbit coupling, which narrows the ground state's gap by 0.24 eV. The 4f electrons of Tm are held in the core, so any band edge, level or trapping that they would bring is left out. Unless it is said below, a deep level stays put while those edges move, so its depth changes by that edge's shift.", "At the level (0/−1) the hole is localised on a single Te (one with 3 Cs, 1 Tm and 1 Zn neighbours). Its energy is taken from the orbital that it empties, in the distorted cell with that orbital filled, since r²SCAN would spread it out, and moves with the valence-band top from r²SCAN to HSE06. It isn't known whether the defect can turn positive, since no starting structure put a second hole into the first one's distortion.", "At a charge of −1, it has 4 Te at 2.71 to 2.87 Å and 4 Zn at 3.49 to 3.85 Å, where Tm had 6 Te at 3.04 Å and 4 Zn at 3.67 Å (of which 2 Te are now 3.36 to 3.79 Å away), and lies 0.5 Å off the site. At a charge of 0 the defect has the localised hole. 52% of its orbital is on one Te, with 10% on another Te nearby. The first Te's bond to Zn, of 2.59 Å, lengthens by 0.05 Å, its bond to Tm, of 2.92 Å, lengthens by 0.12 Å, and its 3 bonds to Cs, of 3.71 to 3.93 Å, lengthen by between 0.09 and 0.16 Å.", "At a charge of +1 it or the atoms near it can rearrange, but the best such structure that was found misses being stable by 0.25 eV where it comes nearest: it has 6 Te at 2.62 to 3.13 Å and 2 Zn at 3.35 Å, where Tm had 6 Te at 3.04 Å and 4 Zn at 3.67 Å (of which 2 Zn are now 4.14 Å away), and lies 0.7 Å off the site, and 2 Te atoms have moved 0.7 to 0.8 Å towards the defect's site, and two Te have formed a bond of 2.81 Å.", "At a charge of 0 the defect can capture an electron from the conduction-band bottom, which frees 1.63 eV. The atoms then move, by 5.1 amu^½ Å in mass-weighted distance, and give 0.32 eV to phonons, so the emission peaks at 1.31 eV. Of that relaxation, 0.12 eV is the correction for the cell's size, mostly for the ions' polarisation beyond it. The motion and its forces are only those within the cell. By the forces that set off that motion, the phonons' mean energy is 14 meV, and so the Huang–Rhys factor is 22. That makes the band 0.16 eV wide at half its height in the cold, and 0.30 eV at 300 K. The two states' parabolas cross 1.4 eV up, which is the classical barrier to capture without light. Any error in HSE06's gap passes into these energies. Stiff modes rule the phonons' mean energy, so the Huang–Rhys factor is a lower bound. In our tests in GaN, this method's emission peaks were 0.15 to 0.9 eV too low.", "With the Fermi level less than 0.56 eV below the conduction-band bottom its energy is below zero, so it would form until it had pushed the Fermi level back.", "The remaining notes are on the crystal's structure and ground state.", "The ground state's band edges weren't searched for again with spin–orbit coupling, so its gap with that may be too wide."]}, "run_times": {"this_property": ["Our DFT code, r²SCAN single point, 2 runs (12 atoms): 7 s (24 k-points) and 13 s (120 k-points) on 4 vCPUs (AMD EPYC).", "Our DFT code, r²SCAN single point with band energies (12 atoms, 24 k-points, bands at 49 k-points): 9 s on 16 vCPUs (Intel Xeon).", "Our DFT code, r²SCAN single point with band energies, 2 runs (12 atoms): 7 s (24 k-points, bands at 8 k-points) and 18 s (81 k-points, bands at 4 k-points) on 4 vCPUs.", "Our DFT code, HSE06 single point with band energies (12 atoms, 24 k-points, bands at 1 k-point): 2.1 min on 16 vCPUs (Intel Xeon).", "Our DFT code, r²SCAN DFPT Γ-point phonons, permittivity and Born charges with their ground state (12 atoms, 48 k-points, 768-point k-mesh for the field's response in a reduced basis): 4.2 min on one H100 GPU.", "pydefect, finite-size charge corrections, 24 runs: 2 to 3 s each on 4 vCPUs, summing to 59 s.", "Its runs, timed or not, include those on the perfect crystal, and any on an element, but not those behind its hull of competing phases."]}}